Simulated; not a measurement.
{"material": "amorphous Al₀.₉La₀.₁O₁.₅ on Ge₇Sn", "family": "amorphous insulators on silicon, germanium and other cubic channels", "design": {"channel": "Ge7Sn", "host": "Al", "guest": "La", "share": 0.1, "nitrogen": 0}, "what": "one periodic stack of amorphous Al₀.₉La₀.₁O₁.₅ and Ge₇Sn(001), with two interfaces", "formula": "Al54La6Sn12Ge76O106", "method": "A stack is periodic, with two abrupt interfaces on Ge₇Sn(001), and has no native oxide, interlayer, hydrogen or fixed charge. The insulator has just enough extra anions to take the electrons of the faces' cut bonds. The channel is an unstrained, ordered cell of eight atoms, and not a random alloy. The insulator was melted and quenched between the faces by the learned potential PET-MAD, with every mass set to 25 u, under restraints that keep the channel whole, its back bonds free of anions, the anions apart and the film unpolarised. Then r²SCAN relaxed it for up to about eight steps at one k-point, with the channel's inner planes held, and lined up the two sides by the potentials at their atoms. The insulator's edges are medians over 6 cells of the glass alone, which PET-MAD quenched and r²SCAN relaxed. They are from PBE0 with 1/ε∞ of exact exchange, in one snapshot of PET-MAD's zero-point and 300 K vibrations. The channel's edges are HSE06's at r²SCAN's lattice, with the valence edge raised as spin–orbit coupling raises r²SCAN's. The code is our DFT code, but for the channel's lattice and spin–orbit shift and the glass's ε∞, which are VASP's.", "check_against_measurements": {"summary": "This method failed its check, against internal photoemission from one group on 12 channels and photoemission from seven groups on silicon. Between channels, a change in the insulator's conduction edge over the channel's valence edge was 0.68 eV off (root mean square), where 0.5 was allowed and predicting no change gives 0.70. A change of insulator was 0.69 eV off for electrons, against 0.64, and 0.87 for holes, against 0.92. Without silica, both were about twice as far off as predicting no change. Against internal photoemission, the conduction edges of insulators other than silica lay 0.5 eV too low on silicon, on average, and 0.5 eV too high on germanium. Barriers for holes were 0.7 eV too high on average, and Al₂O₃'s and HfO₂'s on silicon 0.9 to 2.3 eV too high. Nine of the alloy channels weren't compared, SiGe among them. The channel's gap, which the barrier for electrons subtracts, is unchecked, as are the density, the permittivity and the bonds.", "properties": {}}, "caveats": ["The potential feels no long-range field, and it sets where the ions near the interface end up, and so the interface's dipole. Melting eight pairs again in r²SCAN moved their mean barriers by up to 0.7 eV, and the standard errors leave that out.", "A stack has a gap if r²SCAN gives it over 0.3 eV at its one k-point. The others are averaged in, and the mean is unsound if they are the majority.", "By our own rule, a cell is partly crystallised if its cations' strongest Bragg peak is over half a perfect crystal's. Glassy ones have 0.15 to 0.4 of it, and some lie between.", "The hybrid's gaps of these glasses can miss those of real films by about 2 eV either way. Silica's is 9.9 eV against a measured 8.9 (Afanas'ev and Stesmans, 2000)."], "caution": "Some of these results are doubtful; see the notes after them.", "against_photoemission": "This very pair wasn't compared. In the check's Al₂O₃ on Ge₇Sn, the insulator's conduction edge over the channel's valence edge is within 0.1 eV of one group's measured value, and the barrier for holes is 0.97 eV above what follows from that group's gap of the insulator. This design may miss by another amount.", "this_stack": {"electron_barrier_ev": null, "hole_barrier_ev": null, "r2scan_gap_at_one_k_point_ev": 0.234}, "mean_of_all_stacks": {"electron_barrier_ev": null, "hole_barrier_ev": null, "percent_with_a_gap": 30.0}, "partly_crystallised": false, "strongest_bragg_peak_of_the_cations": 0.218, "mean_atom_of_the_channel_faces": {"bonds_to_insulator_anions": 1.875, "bonds_to_insulator_cations": 0.125, "bonds_along_the_face": 0.125, "share_with_under_four_bonds": 0.0}, "largest_force_left_ev_angstrom": 0.088, "quench_ps": 13.8, "structure_from_learned_potential": {"lattice_angstrom": [[11.592, 0.0, 0.0], [0.0, 11.592, 0.0], [0.0, 0.0, 31.579]], "sites_fractional": [["Ge", 0.0623, 0.0266, 0.4617], ["Ge", 0.2559, 0.2385, 0.4677], ["Ge", 0.0331, 0.5008, 0.4715], ["Ge", 0.2794, 0.768, 0.4682], ["Ge", 0.4907, 0.9723, 0.4531], ["Ge", 0.7742, 0.2625, 0.4749], ["Ge", 0.5288, 0.5084, 0.4678], ["Ge", 0.7226, 0.7251, 0.4567], ["Ge", 0.1378, 0.3727, 0.4188], ["Sn", 0.3805, 0.1297, 0.4122], ["Ge", 0.1434, 0.874, 0.4157], ["Sn", 0.3807, 0.618, 0.4175], ["Ge", 0.6332, 0.3645, 0.4208], ["Sn", 0.8899, 0.1287, 0.4202], ["Ge", 0.6275, 0.8668, 0.4095], ["Sn", 0.8839, 0.6057, 0.4189], ["Ge", 0.009, 0.2585, 0.3693], ["Ge", 0.2506, 0.9973, 0.3662], ["Ge", 0.0056, 0.7526, 0.3715], ["Ge", 0.2477, 0.4954, 0.3689], ["Ge", 0.5103, 0.261, 0.3679], ["Ge", 0.7534, 0.0013, 0.3696], ["Ge", 0.5008, 0.7486, 0.3661], ["Ge", 0.7457, 0.4903, 0.3696], ["Ge", 0.125, 0.125, 0.3227], ["Ge", 0.375, 0.375, 0.3227], ["Ge", 0.125, 0.625, 0.3227], ["Ge", 0.375, 0.875, 0.3227], ["Ge", 0.625, 0.125, 0.3227], ["Ge", 0.875, 0.375, 0.3227], ["Ge", 0.625, 0.625, 0.3227], ["Ge", 0.875, 0.875, 0.3227], ["Ge", 0.0041, 0.9959, 0.2783], ["Ge", 0.2459, 0.2541, 0.2783], ["Ge", 0.0041, 0.4959, 0.2783], ["Ge", 0.2459, 0.7541, 0.2783], ["Ge", 0.5041, 0.9959, 0.2783], ["Ge", 0.7459, 0.2541, 0.2783], ["Ge", 0.5041, 0.4959, 0.2783], ["Ge", 0.7459, 0.7541, 0.2783], ["Ge", 0.125, 0.375, 0.2309], ["Sn", 0.375, 0.125, 0.2309], ["Ge", 0.125, 0.875, 0.2309], ["Sn", 0.375, 0.625, 0.2309], ["Ge", 0.625, 0.375, 0.2309], ["Sn", 0.875, 0.125, 0.2309], ["Ge", 0.625, 0.875, 0.2309], ["Sn", 0.875, 0.625, 0.2309], ["Ge", 0.0041, 0.2541, 0.1835], ["Ge", 0.2459, 0.9959, 0.1835], ["Ge", 0.0041, 0.7541, 0.1835], ["Ge", 0.2459, 0.4959, 0.1835], ["Ge", 0.5041, 0.2541, 0.1835], ["Ge", 0.7459, 0.9959, 0.1835], ["Ge", 0.5041, 0.7541, 0.1835], ["Ge", 0.7459, 0.4959, 0.1835], ["Ge", 0.125, 0.125, 0.1392], ["Ge", 0.375, 0.375, 0.1392], ["Ge", 0.125, 0.625, 0.1392], ["Ge", 0.375, 0.875, 0.1392], ["Ge", 0.625, 0.125, 0.1392], ["Ge", 0.875, 0.375, 0.1392], ["Ge", 0.625, 0.625, 0.1392], ["Ge", 0.875, 0.875, 0.1392], ["Ge", 0.0089, 0.9943, 0.0936], ["Ge", 0.2403, 0.2624, 0.0918], ["Ge", 0.0079, 0.4952, 0.0947], ["Ge", 0.2622, 0.7434, 0.0933], ["Ge", 0.5005, 0.003, 0.0945], ["Ge", 0.7511, 0.2505, 0.0976], ["Ge", 0.5126, 0.4973, 0.0938], ["Ge", 0.7437, 0.7551, 0.0961], ["Ge", 0.1282, 0.3926, 0.0396], ["Sn", 0.3851, 0.1487, 0.0456], ["Ge", 0.1422, 0.8741, 0.0505], ["Sn", 0.3951, 0.6119, 0.0355], ["Ge", 0.6458, 0.3781, 0.0505], ["Sn", 0.885, 0.1362, 0.0477], ["Ge", 0.6291, 0.8801, 0.051], ["Sn", 0.8735, 0.6254, 0.0508], ["Ge", 0.9611, 0.3042, 0.9986], ["Ge", 0.267, 0.9955, 0.0033], ["Ge", 0.0205, 0.7465, 0.0086], ["Ge", 0.2234, 0.5525, 0.9865], ["Ge", 0.4985, 0.3092, 0.0017], ["Ge", 0.7226, 0.0277, 0.0064], ["Ge", 0.5087, 0.7918, 0.9935], ["Ge", 0.8039, 0.4538, 0.0046], ["O", 0.4672, 0.1722, 0.5739], ["O", 0.5193, 0.4567, 0.7807], ["O", 0.1933, 0.8385, 0.6575], ["O", 0.1072, 0.508, 0.7734], ["O", 0.2944, 0.5555, 0.9371], ["Al", 0.2828, 0.5383, 0.8741], ["O", 0.044, 0.2884, 0.7167], ["O", 0.7519, 0.5445, 0.8701], ["O", 0.0664, 0.0562, 0.7602], ["O", 0.1044, 0.644, 0.9801], ["La", 0.0688, 0.804, 0.7338], ["O", 0.8721, 0.9561, 0.5675], ["O", 0.1561, 0.1311, 0.4858], ["Al", 0.9861, 0.3392, 0.5616], ["Al", 0.012, 0.9352, 0.8441], ["O", 0.7499, 0.7861, 0.84], ["O", 0.4181, 0.2706, 0.6716], ["O", 0.7849, 0.3993, 0.5007], ["O", 0.1306, 0.2518, 0.8011], ["Al", 0.5844, 0.5092, 0.6736], ["O", 0.293, 0.4035, 0.8213], ["Al", 0.5648, 0.2364, 0.694], ["O", 0.9705, 0.6406, 0.9023], ["O", 0.96, 0.2762, 0.9436], ["Al", 0.5455, 0.3073, 0.7905], ["Al", 0.4375, 0.6733, 0.65], ["O", 0.9305, 0.4032, 0.8096], ["O", 0.7645, 0.7775, 0.5075], ["O", 0.5754, 0.6359, 0.6349], ["Al", 0.4548, 0.3222, 0.5489], ["Al", 0.2849, 0.5237, 0.7019], ["Al", 0.75, 0.9295, 0.5993], ["O", 0.7087, 0.5747, 0.5661], ["Al", 0.6237, 0.1754, 0.5876], ["La", 0.251, 0.5104, 0.5399], ["O", 0.4354, 0.0602, 0.9121], ["Al", 0.4505, 0.4632, 0.9391], ["O", 0.6648, 0.1094, 0.7094], ["O", 0.0478, 0.4152, 0.5198], ["O", 0.0704, 0.0491, 0.6267], ["O", 0.382, 0.9504, 0.5672], ["Al", 0.3727, 0.5065, 0.7842], ["O", 0.7405, 0.4991, 0.6482], ["Al", 0.181, 0.6995, 0.6259], ["La", 0.9136, 0.4241, 0.8899], ["Al", 0.7257, 0.4251, 0.5517], ["Al", 0.1803, 0.1328, 0.8315], ["O", 0.3469, 0.8125, 0.8062], ["Al", 0.4623, 0.7233, 0.8262], ["O", 0.7835, 0.4885, 0.9505], ["O", 0.8877, 0.9976, 0.8186], ["O", 0.3875, 0.8772, 0.4767], ["Al", 0.138, 0.4044, 0.8107], ["O", 0.6165, 0.2021, 0.6425], ["Al", 0.8286, 0.2888, 0.8077], ["O", 0.5607, 0.0189, 0.4986], ["O", 0.3781, 0.0115, 0.6508], ["O", 0.4175, 0.7787, 0.6896], ["O", 0.0734, 0.0654, 0.8614], ["O", 0.316, 0.4139, 0.7406], ["O", 0.808, 0.0169, 0.9622], ["O", 0.5873, 0.0848, 0.9884], ["O", 0.2695, 0.187, 0.8743], ["Al", 0.5073, 0.9999, 0.9531], ["O", 0.8437, 0.4489, 0.7322], ["O", 0.0786, 0.7899, 0.5957], ["O", 0.3228, 0.6267, 0.7481], ["Al", 0.0657, 0.9036, 0.6343], ["O", 0.7811, 0.1501, 0.6004], ["Al", 0.9577, 0.5292, 0.7729], ["Al", 0.3643, 0.3026, 0.8578], ["Al", 0.8453, 0.3892, 0.6388], ["O", 0.7256, 0.6079, 0.7831], ["O", 0.0979, 0.8396, 0.8161], ["Al", 0.5277, 0.9533, 0.5458], ["Al", 0.232, 0.8212, 0.8425], ["O", 0.4232, 0.5367, 0.6741], ["O", 0.1048, 0.6218, 0.4928], ["O", 0.9424, 0.8164, 0.9707], ["O", 0.6953, 0.34, 0.7884], ["Al", 0.3675, 0.0783, 0.602], ["O", 0.5532, 0.5729, 0.9343], ["Al", 0.1185, 0.1937, 0.7473], ["Al", 0.3812, 0.7724, 0.7484], ["O", 0.3193, 0.2999, 0.5132], ["O", 0.2615, 0.1626, 0.7291], ["O", 0.3772, 0.4168, 0.8929], ["Al", 0.3239, 0.0333, 0.7515], ["Al", 0.6604, 0.7099, 0.5425], ["Al", 0.8698, 0.1059, 0.558], ["O", 0.3397, 0.7148, 0.6079], ["La", 0.4757, 0.0116, 0.8358], ["O", 0.5201, 0.7371, 0.7741], ["O", 0.2024, 0.6822, 0.8651], ["O", 0.7324, 0.7775, 0.5902], ["O", 0.615, 0.3202, 0.5607], ["Al", 0.3761, 0.7959, 0.5612], ["O", 0.6375, 0.5896, 0.7163], ["Al", 0.7932, 0.6441, 0.8307], ["Al", 0.7475, 0.1287, 0.658], ["O", 0.7721, 0.9693, 0.6531], ["Al", 0.7518, 0.9339, 0.829], ["O", 0.5743, 0.8614, 0.9466], ["O", 0.0002, 0.1864, 0.5599], ["Al", 0.6502, 0.7105, 0.7482], ["Al", 0.8978, 0.3011, 0.7212], ["Al", 0.323, 0.3186, 0.6316], ["Al", 0.9035, 0.7669, 0.9205], ["Al", 0.3234, 0.8948, 0.676], ["La", 0.9653, 0.7878, 0.5368], ["Al", 0.6684, 0.4701, 0.7537], ["O", 0.4015, 0.9154, 0.9869], ["O", 0.12, 0.4808, 0.8627], ["O", 0.2749, 0.8971, 0.7312], ["O", 0.2735, 0.9309, 0.8765], ["O", 0.8357, 0.2623, 0.6714], ["O", 0.4166, 0.4484, 0.9985], ["Al", 0.0603, 0.6298, 0.8579], ["Al", 0.6543, 0.8299, 0.8948], ["Al", 0.2822, 0.0554, 0.9068], ["O", 0.9402, 0.8849, 0.8887], ["Al", 0.7221, 0.6471, 0.6224], ["O", 0.0293, 0.9353, 0.5034], ["Al", 0.1035, 0.1792, 0.6047], ["O", 0.6173, 0.6332, 0.4863], ["La", 0.8839, 0.0921, 0.9039], ["O", 0.2311, 0.4026, 0.6638], ["O", 0.4744, 0.4618, 0.5168], ["O", 0.4684, 0.9878, 0.7505], ["Al", 0.9167, 0.0479, 0.7655], ["O", 0.6563, 0.9967, 0.7941], ["O", 0.2915, 0.0606, 0.8041], ["O", 0.6795, 0.8451, 0.7228], ["O", 0.8346, 0.2474, 0.8609], ["O", 0.2568, 0.1886, 0.608], ["O", 0.4872, 0.232, 0.7465], ["O", 0.749, 0.7312, 0.9224], ["O", 0.8808, 0.9238, 0.738], ["O", 0.2123, 0.0492, 0.9561], ["O", 0.8035, 0.7036, 0.6676], ["O", 0.0728, 0.3369, 0.6085], ["O", 0.1468, 0.5642, 0.5972], ["Al", 0.3567, 0.2798, 0.7223], ["O", 0.958, 0.485, 0.6577], ["O", 0.5281, 0.7937, 0.5484], ["O", 0.3715, 0.397, 0.5878], ["Al", 0.8209, 0.8586, 0.6902], ["O", 0.3925, 0.5924, 0.8352], ["O", 0.9717, 0.8515, 0.6725], ["Al", 0.8657, 0.5752, 0.6918], ["O", 0.528, 0.8071, 0.8642], ["O", 0.9447, 0.6435, 0.7329], ["Al", 0.6188, 0.9861, 0.7398], ["O", 0.8509, 0.3835, 0.5827], ["O", 0.7842, 0.1623, 0.5164], ["O", 0.2869, 0.7258, 0.524], ["O", 0.6951, 0.9743, 0.8796], ["O", 0.4847, 0.2382, 0.8343], ["Al", 0.1081, 0.471, 0.6414], ["O", 0.6254, 0.0076, 0.5823], ["O", 0.9447, 0.6273, 0.8198], ["O", 0.5246, 0.3235, 0.9483], ["O", 0.8666, 0.1962, 0.7635], ["O", 0.6152, 0.3811, 0.7042], ["Al", 0.6956, 0.5841, 0.92], ["O", 0.1751, 0.6103, 0.6741]]}, "structure_after_r2scan": {"lattice_angstrom": [[11.592, 0.0, 0.0], [0.0, 11.592, 0.0], [0.0, 0.0, 31.579]], "sites_fractional": [["Ge", 0.0483, 0.0172, 0.4608], ["Ge", 0.2422, 0.2305, 0.4658], ["Ge", 0.0317, 0.4903, 0.4662], ["Ge", 0.2651, 0.7588, 0.4662], ["Ge", 0.4816, 0.9644, 0.4516], ["Ge", 0.7565, 0.2644, 0.4738], ["Ge", 0.5148, 0.5027, 0.4658], ["Ge", 0.7068, 0.7214, 0.4565], ["Ge", 0.1292, 0.3613, 0.4155], ["Sn", 0.3761, 0.1259, 0.4122], ["Ge", 0.1339, 0.8697, 0.4141], ["Sn", 0.3712, 0.6146, 0.4159], ["Ge", 0.6234, 0.3634, 0.4186], ["Sn", 0.8809, 0.1303, 0.4205], ["Ge", 0.6219, 0.864, 0.408], ["Sn", 0.8774, 0.6083, 0.4205], ["Ge", 0.0022, 0.2513, 0.3676], ["Ge", 0.2463, 0.9937, 0.3665], ["Ge", 0.0012, 0.7492, 0.3705], ["Ge", 0.242, 0.4894, 0.3679], ["Ge", 0.505, 0.2562, 0.3668], ["Ge", 0.7504, 0.999, 0.3694], ["Ge", 0.4962, 0.745, 0.3656], ["Ge", 0.7438, 0.4889, 0.3699], ["Ge", 0.125, 0.125, 0.3227], ["Ge", 0.375, 0.375, 0.3227], ["Ge", 0.125, 0.625, 0.3227], ["Ge", 0.375, 0.875, 0.3227], ["Ge", 0.625, 0.125, 0.3227], ["Ge", 0.875, 0.375, 0.3227], ["Ge", 0.625, 0.625, 0.3227], ["Ge", 0.875, 0.875, 0.3227], ["Ge", 0.0041, 0.9959, 0.2783], ["Ge", 0.2459, 0.2541, 0.2783], ["Ge", 0.0041, 0.4959, 0.2783], ["Ge", 0.2459, 0.7541, 0.2783], ["Ge", 0.5041, 0.9959, 0.2783], ["Ge", 0.7459, 0.2541, 0.2783], ["Ge", 0.5041, 0.4959, 0.2783], ["Ge", 0.7459, 0.7541, 0.2783], ["Ge", 0.125, 0.375, 0.2309], ["Sn", 0.375, 0.125, 0.2309], ["Ge", 0.125, 0.875, 0.2309], ["Sn", 0.375, 0.625, 0.2309], ["Ge", 0.625, 0.375, 0.2309], ["Sn", 0.875, 0.125, 0.2309], ["Ge", 0.625, 0.875, 0.2309], ["Sn", 0.875, 0.625, 0.2309], ["Ge", 0.0041, 0.2541, 0.1835], ["Ge", 0.2459, 0.9959, 0.1835], ["Ge", 0.0041, 0.7541, 0.1835], ["Ge", 0.2459, 0.4959, 0.1835], ["Ge", 0.5041, 0.2541, 0.1835], ["Ge", 0.7459, 0.9959, 0.1835], ["Ge", 0.5041, 0.7541, 0.1835], ["Ge", 0.7459, 0.4959, 0.1835], ["Ge", 0.125, 0.125, 0.1392], ["Ge", 0.375, 0.375, 0.1392], ["Ge", 0.125, 0.625, 0.1392], ["Ge", 0.375, 0.875, 0.1392], ["Ge", 0.625, 0.125, 0.1392], ["Ge", 0.875, 0.375, 0.1392], ["Ge", 0.625, 0.625, 0.1392], ["Ge", 0.875, 0.875, 0.1392], ["Ge", 0.0043, 0.9975, 0.0941], ["Ge", 0.2372, 0.2647, 0.0918], ["Ge", 0.0046, 0.495, 0.0947], ["Ge", 0.2582, 0.7444, 0.093], ["Ge", 0.498, 0.0039, 0.0946], ["Ge", 0.7492, 0.2511, 0.0973], ["Ge", 0.5095, 0.4982, 0.0936], ["Ge", 0.7423, 0.755, 0.0958], ["Ge", 0.1179, 0.3912, 0.0379], ["Sn", 0.3784, 0.1467, 0.0453], ["Ge", 0.132, 0.8732, 0.0506], ["Sn", 0.3889, 0.6061, 0.0338], ["Ge", 0.6385, 0.3755, 0.0496], ["Sn", 0.8753, 0.1308, 0.0461], ["Ge", 0.6217, 0.8768, 0.051], ["Sn", 0.8697, 0.6228, 0.0498], ["Ge", 0.9474, 0.3008, 0.9977], ["Ge", 0.2573, 0.9937, 0.005], ["Ge", 0.0106, 0.7477, 0.0073], ["Ge", 0.2106, 0.5598, 0.987], ["Ge", 0.4894, 0.3053, 0.001], ["Ge", 0.7112, 0.022, 0.0058], ["Ge", 0.4955, 0.7903, 0.9945], ["Ge", 0.7935, 0.4531, 0.0041], ["O", 0.4454, 0.1652, 0.5721], ["O", 0.4911, 0.4489, 0.7806], ["O", 0.1698, 0.836, 0.6576], ["O", 0.0897, 0.4925, 0.7735], ["O", 0.2795, 0.5489, 0.9371], ["Al", 0.2603, 0.5366, 0.8765], ["O", 0.0254, 0.2723, 0.714], ["O", 0.7285, 0.5364, 0.8684], ["O", 0.0382, 0.0435, 0.7575], ["O", 0.1046, 0.6624, 0.9757], ["La", 0.0437, 0.8193, 0.7362], ["O", 0.8439, 0.9586, 0.5657], ["O", 0.1457, 0.1199, 0.4832], ["Al", 0.9654, 0.3412, 0.5592], ["Al", 0.9875, 0.9294, 0.8451], ["O", 0.7267, 0.7769, 0.8376], ["O", 0.3928, 0.2612, 0.6707], ["O", 0.7618, 0.3995, 0.4999], ["O", 0.1041, 0.2384, 0.8012], ["Al", 0.5596, 0.5023, 0.6713], ["O", 0.2751, 0.3805, 0.8174], ["Al", 0.5407, 0.2315, 0.6941], ["O", 0.9486, 0.6316, 0.9028], ["O", 0.9397, 0.2703, 0.9427], ["Al", 0.5212, 0.2999, 0.7904], ["Al", 0.4148, 0.67, 0.6493], ["O", 0.905, 0.3984, 0.809], ["O", 0.7381, 0.7779, 0.5073], ["O", 0.5525, 0.6398, 0.6332], ["Al", 0.4359, 0.3148, 0.5474], ["Al", 0.2624, 0.5166, 0.6995], ["Al", 0.7254, 0.9282, 0.5995], ["O", 0.6862, 0.5735, 0.5639], ["Al", 0.5996, 0.1716, 0.5879], ["La", 0.2368, 0.5076, 0.5404], ["O", 0.4209, 0.0535, 0.9122], ["Al", 0.429, 0.4555, 0.9382], ["O", 0.6409, 0.1045, 0.7088], ["O", 0.0275, 0.4186, 0.5171], ["O", 0.0455, 0.0464, 0.6228], ["O", 0.3575, 0.9478, 0.5646], ["Al", 0.3432, 0.4951, 0.7828], ["O", 0.7024, 0.4865, 0.6421], ["Al", 0.1575, 0.6976, 0.6255], ["La", 0.8903, 0.417, 0.8884], ["Al", 0.7032, 0.4228, 0.5518], ["Al", 0.1599, 0.1243, 0.8334], ["O", 0.3209, 0.803, 0.806], ["Al", 0.4356, 0.7125, 0.8258], ["O", 0.7641, 0.483, 0.95], ["O", 0.8641, 0.9911, 0.8186], ["O", 0.3717, 0.8719, 0.4709], ["Al", 0.1211, 0.391, 0.811], ["O", 0.5921, 0.1979, 0.6423], ["Al", 0.8023, 0.2865, 0.8063], ["O", 0.5439, 0.0125, 0.4981], ["O", 0.3548, 0.0027, 0.6486], ["O", 0.3922, 0.7726, 0.6894], ["O", 0.0485, 0.0597, 0.8616], ["O", 0.2924, 0.4057, 0.7374], ["O", 0.7847, 0.0067, 0.9591], ["O", 0.5751, 0.0813, 0.9885], ["O", 0.2499, 0.1791, 0.8754], ["Al", 0.4953, 0.9962, 0.9534], ["O", 0.8402, 0.4474, 0.7291], ["O", 0.0557, 0.7896, 0.5957], ["O", 0.2999, 0.6171, 0.7461], ["Al", 0.0437, 0.9027, 0.6349], ["O", 0.7562, 0.1486, 0.5993], ["Al", 0.9424, 0.5222, 0.773], ["Al", 0.3448, 0.2935, 0.8575], ["Al", 0.8178, 0.3879, 0.6378], ["O", 0.7024, 0.5996, 0.7804], ["O", 0.0756, 0.8366, 0.8171], ["Al", 0.5043, 0.9513, 0.5454], ["Al", 0.2094, 0.8164, 0.8437], ["O", 0.3992, 0.5301, 0.6701], ["O", 0.1363, 0.5945, 0.4789], ["O", 0.9166, 0.8065, 0.9714], ["O", 0.6701, 0.3365, 0.7856], ["Al", 0.3438, 0.0734, 0.6008], ["O", 0.5319, 0.5644, 0.9321], ["Al", 0.0952, 0.181, 0.7473], ["Al", 0.3558, 0.7625, 0.7483], ["O", 0.3038, 0.2951, 0.5106], ["O", 0.2385, 0.1511, 0.729], ["O", 0.3545, 0.4101, 0.8914], ["Al", 0.3035, 0.0256, 0.7526], ["Al", 0.6383, 0.7093, 0.5435], ["Al", 0.8451, 0.1091, 0.557], ["O", 0.316, 0.7117, 0.607], ["La", 0.4575, 0.0036, 0.8366], ["O", 0.4953, 0.7296, 0.7739], ["O", 0.1785, 0.6789, 0.8671], ["O", 0.7154, 0.7746, 0.5903], ["O", 0.5946, 0.3139, 0.5592], ["Al", 0.3538, 0.7935, 0.5611], ["O", 0.6026, 0.5847, 0.7149], ["Al", 0.7702, 0.635, 0.8286], ["Al", 0.7239, 0.1269, 0.6581], ["O", 0.7487, 0.9671, 0.6526], ["Al", 0.7289, 0.9244, 0.8279], ["O", 0.5584, 0.8555, 0.9468], ["O", 0.9769, 0.1871, 0.5569], ["Al", 0.6239, 0.704, 0.7468], ["Al", 0.8814, 0.2968, 0.7197], ["Al", 0.3012, 0.3131, 0.6306], ["Al", 0.8805, 0.7586, 0.9207], ["Al", 0.3007, 0.8903, 0.6765], ["La", 0.9312, 0.7931, 0.5411], ["Al", 0.6314, 0.4674, 0.753], ["O", 0.3896, 0.9128, 0.9875], ["O", 0.1046, 0.474, 0.862], ["O", 0.2518, 0.8912, 0.7315], ["O", 0.2538, 0.9267, 0.8769], ["O", 0.8133, 0.2602, 0.6704], ["O", 0.4063, 0.4433, 0.9985], ["Al", 0.0386, 0.6225, 0.8587], ["Al", 0.63, 0.8196, 0.894], ["Al", 0.2682, 0.0485, 0.9082], ["O", 0.9144, 0.8771, 0.8886], ["Al", 0.7, 0.6402, 0.6228], ["O", 0.0124, 0.921, 0.5004], ["Al", 0.081, 0.1781, 0.6023], ["O", 0.5995, 0.6291, 0.4827], ["La", 0.8585, 0.0895, 0.9025], ["O", 0.2073, 0.3983, 0.6606], ["O", 0.4602, 0.4548, 0.5142], ["O", 0.4465, 0.9809, 0.7494], ["Al", 0.8885, 0.0447, 0.7657], ["O", 0.6353, 0.9894, 0.7928], ["O", 0.269, 0.0534, 0.8047], ["O", 0.6543, 0.8379, 0.7207], ["O", 0.8065, 0.2428, 0.8592], ["O", 0.2345, 0.1841, 0.606], ["O", 0.4628, 0.2257, 0.746], ["O", 0.7269, 0.7222, 0.9208], ["O", 0.8506, 0.9221, 0.7378], ["O", 0.1999, 0.0436, 0.9575], ["O", 0.7858, 0.6909, 0.6678], ["O", 0.0554, 0.3365, 0.6046], ["O", 0.1219, 0.5656, 0.5941], ["Al", 0.3315, 0.2697, 0.7217], ["O", 0.9344, 0.485, 0.6536], ["O", 0.5058, 0.7911, 0.5476], ["O", 0.354, 0.3888, 0.5863], ["Al", 0.7965, 0.855, 0.69], ["O", 0.3608, 0.5825, 0.8337], ["O", 0.9459, 0.8517, 0.6718], ["Al", 0.8654, 0.5757, 0.6934], ["O", 0.5034, 0.7932, 0.8642], ["O", 0.9376, 0.6443, 0.7346], ["Al", 0.5961, 0.98, 0.7389], ["O", 0.8304, 0.3814, 0.5812], ["O", 0.7651, 0.1573, 0.5125], ["O", 0.27, 0.7251, 0.522], ["O", 0.6668, 0.9638, 0.8776], ["O", 0.4656, 0.228, 0.8343], ["Al", 0.0866, 0.4702, 0.6386], ["O", 0.6009, 0.0033, 0.5823], ["O", 0.9238, 0.6189, 0.82], ["O", 0.5036, 0.3152, 0.9467], ["O", 0.8445, 0.1937, 0.7625], ["O", 0.5899, 0.3766, 0.7036], ["Al", 0.6743, 0.5753, 0.9188], ["O", 0.152, 0.6026, 0.6712]]}, "definitions": "The barrier for holes is the channel's valence edge less the insulator's, and that for electrons is the insulator's conduction edge less the channel's. By our own rule, the glass's valence edge passes over one filled level for every 20 anions, which in oxides usually puts it 0.2 to 0.7 eV under the highest, and with nitrogen can put it further. Its conduction edge passes over up to as many empty levels that are spread over fewer than ten atoms.", "notes_on_the_results": {"caveats": ["The channel has next to no gap in this calculation, and any that the real one has would lower the barrier for electrons."], "why_null": "Most of this design's stacks have no gap, so charge can cross their interfaces and pin the line-up. The mean barriers are left null, as are those of each stack with no gap."}, "run_times": ["r²SCAN and HSE06 on the channel's crystal in our DFT code (8 atoms): 55 s on 16 vCPUs (Intel Xeon).", "melt, quench and vibrations of the glass with PET-MAD, 6 runs (120 atoms): 2,777 to 2,895 s each on 4 vCPUs (AMD EPYC).", "r²SCAN relaxation of the glass in our DFT code, 6 runs (120 atoms): 106 to 367 s each on 16 vCPUs (AMD EPYC, Intel Xeon).", "levels of the glass in our DFT code, once with HSE06 and twice with dielectric-dependent PBE0, 6 runs (120 atoms): 172 to 497 s each on 16 vCPUs (AMD EPYC, Intel Xeon).", "melt and quench of the insulator on the channel with PET-MAD, 10 runs (254 atoms): 532 to 3,785 s each on 16 vCPUs (AMD EPYC, Intel Xeon).", "r²SCAN relaxation of the stack in our DFT code, 10 runs (254 atoms): 186 to 644 s each on 16 vCPUs (AMD EPYC, Intel Xeon)."]}